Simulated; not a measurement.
{"formula": "PdAl2", "space_group": "Fm-3m", "property": "surface energy and work function", "of": {"face": "(1 0 0)", "terminations": ["2 Al, with Pd at 1.48 Å beneath it as cut", "Pd, with 2 Al at 1.48 Å beneath it as cut"]}, "method": {"name": "r²SCAN on a slab", "program": "dft", "known_error": "In our r²SCAN tests, work functions were 0.2 eV too low on average and up to 0.7 (37 faces of 16 crystals), and five elements' mean surface energies within 21% of measurement; compounds' are untested."}, "notes": ["The surface stress is rough: in our test on one face of a metal, it went from 0.8 to 1.9 N/m with the mesh and the thickness.", "The cut breaks 23.0 Pd–Al (2.56 Å) and 11.5 Al–Al (2.95 Å) bonds per nm², for the two new faces together.", "The slab's two sides differ, so its energy and stress are their means, and any pair of numbers is in the order of the terminations.", "The slab is bare and stoichiometric. A learned potential (PET-OMat) chose its cut and starting positions, from which r²SCAN relaxed it, with its middle held. A reconstruction may have been missed, and no other thickness was tried."], "structure": {"cell": {"a": 5.902}, "sites": [["Pd", "4a", 0, 0, 0], ["Al", "8c", 0.25, 0.25, 0.25]], "relaxed_in": "r²SCAN", "starting_structure": "a calculated one from the Materials Project", "slab": {"atoms": 30, "thickness_A": 14.8, "surface_cell": {"a": 5.9, "b": 5.9, "gamma": 90.0}}}, "values": {"mean_surface_energy_J_per_m2": 1.56, "work_function_eV": [3.81, 3.98], "mean_tensile_surface_stress_averaged_over_directions_N_per_m": 1.1, "outer_atoms_move_out_from_slab_middle_A": [{"Al": -0.2}, {"Pd": -0.15}]}, "ground_state": {"method": "r²SCAN", "program": "dft", "energy_above_hull_meV_per_atom": 39, "magnetic_order": "none"}, "notes_on_the_results": {"notes": ["Relaxing forms new Al–Al bonds of 2.81 Å in place of severed ones, and doubles the face's cell.", "Another cut of this face gives 1.64 J/m²."]}, "run_times": {"this_property": ["The learned potential PET-OMat, first guess at the structure, which DFT may not use (3 atoms): 13 s on 4 vCPUs (AMD EPYC).", "The learned potential PET-OMat, screening and relaxations of candidate slabs, 3 runs (at most 112 atoms): from 27 s (1 face) to 98 s (7 faces) on 16 vCPUs, summing to 2.8 min.", "r²SCAN relaxation in a fixed cell, 5 runs (cell with vacuum): from 8 s (15 atoms, 81 k-points, 4 steps) to 2.9 min (30 atoms, 49 k-points, 4 steps) on 16 vCPUs (AMD EPYC), summing to 6.2 min.", "r²SCAN single point, 4 runs: from 10 s (3 atoms, 3,380 k-points) to 26 s (6 atoms, 2,200 k-points) on 4 vCPUs (AMD EPYC), summing to 71 s.", "r²SCAN single point, 5 runs: from 17 s (24 atoms, 130 k-points, cell with vacuum) to 44 s (48 atoms, 65 k-points, cell with vacuum) on 16 vCPUs, summing to 2.3 min.", "Together these used 3.1 vCPU-hours.", "These runs were for 5 cuts of its faces together."]}}